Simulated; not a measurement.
{"formula": "Ba4SrGa5Sn", "space_group": "P-6m2", "property": "relaxed structure and formation energy", "method": {"name": "r²SCAN", "program": "dft", "known_error": "On alloys and other crystals with few anions or none in our tests, it missed measured formation enthalpies by 0.05 eV per atom and volumes by 1.5% on average. Its competing phases and elements may have used one too. Put on one zero, their energies agreed within 0.13 meV per atom in nine of ten, but about one magnetic run in fifty ended in another state."}, "notes": ["A learned potential took the relaxation's first steps, and DFT finished it. No distortion of lower symmetry was looked for, except any that an order of spins or orbitals brings, so the crystal may be unstable against one.", "The values with spin–orbit coupling rest on a further run, with no atom moved. All the others leave it out.", "The hull is built from a list of measured and predicted phases of these elements, in the same method. Most of those were relaxed by a learned potential and then loosely by DFT, which in a few left the potential's cell as it was.", "The states at the Fermi level are averaged over about 0.1 eV.", "A label such as Ba1 counts that element's sites, in the structure's order.", "Our list of phases has no other structure of this formula, so none was compared.", "r²SCAN puts grey tin, the reference for Sn, about 0.1 eV per atom too far below white tin, the metal (against the real difference in Mehl et al., arXiv:2010.07168). So a metal's formation energy can be about 0.1 eV too high for each Sn atom, as our fit to measured intermetallics also finds, with a wide scatter. That changes its energy above the hull only where elemental Sn is a competing phase."], "structure": {"cell": {"a": 5.958, "c": 10.861}, "sites": [["Ba", "2g", 0, 0, 0.3302], ["Ba", "2h", "1/3", "2/3", 0.204], ["Sr", "1e", "2/3", "1/3", 0], ["Ga", "2i", "2/3", "1/3", 0.3269], ["Ga", "3k", 0.485, 0.515, 0.5], ["Sn", "1a", 0, 0, 0]], "relaxed_in": "r²SCAN", "before_relaxation": {"source": "a calculated one from the Open Quantum Materials Database", "space_group": "P-6m2", "cell": {"a": 6.005, "c": 10.903}, "sites": [["Ba", "2g", 0, 0, 0.3295], ["Ba", "2h", "1/3", "2/3", 0.2006], ["Sr", "1e", "2/3", "1/3", 0], ["Ga", "2i", "2/3", "1/3", 0.3218], ["Ga", "3k", 0.4869, 0.5131, 0.5], ["Sn", "1a", 0, 0, 0]]}}, "values": {"formation_energy_eV_per_atom": -0.608, "energy_above_hull_meV_per_atom": 12, "cohesive_energy_eV_per_atom": 3.1, "band_gap_eV": 0.0, "states_at_fermi_level_per_eV_per_atom": 0.29, "unenhanced_sommerfeld_coefficient_mJ_per_K2_per_mol_of_atoms": 0.69, "density_g_per_cm3": 5.49, "volume_Å3_per_atom": 30.35, "magnetic_order": "none", "formation_energy_with_spin_orbit_eV_per_atom": -0.609, "band_gap_with_spin_orbit_eV": 0.0, "states_at_fermi_level_with_spin_orbit_per_eV_per_atom": 0.3, "dimensions_of_bonding": 3, "is_polar": false, "nearest_neighbours_Å": {"Ga–Ga": 2.66, "Ba–Ga": 3.44, "Sr–Sn": 3.44}, "neighbours": {"Ba1": "9 Ga (3 at 3.44 and 6 at 3.51 Å), 1 Sn at 3.59 Å and 4 Ba (1 at 3.69 and 3 at 3.70 Å)", "Ba2": "6 Ga (3 at 3.58 and 3 at 3.69 Å), 4 Ba (3 at 3.70 and 1 at 4.43 Å), 3 Sr at 4.09 Å and 3 Sn at 4.09 Å", "Sr": "3 Sn at 3.44 Å, 2 Ga at 3.55 Å and 6 Ba at 4.09 Å", "Ga1": "3 Ga at 2.66 Å, 6 Ba (3 at 3.44 and 3 at 3.69 Å) and 1 Sr at 3.55 Å", "Ga2": "6 Ga (2 at 2.66, 2 at 2.71 and 2 at 3.25 Å) and 6 Ba (4 at 3.51 and 2 at 3.58 Å) [distorted icosahedron]", "Sn": "3 Sr at 3.44 Å and 8 Ba (2 at 3.59 and 6 at 4.09 Å)"}, "lowest_mixture_of_other_formulas": [{"formula": "Ba2Sn", "space_group": "Pnma", "share_of_atoms": 0.273, "formation_energy_eV_per_atom": -0.769, "structure_is_from": "the Materials Project"}, {"formula": "SrGa2", "space_group": "P6/mmm", "share_of_atoms": 0.273, "formation_energy_eV_per_atom": -0.602, "structure_is_from": "the Materials Project"}, {"formula": "Ba5Ga6", "space_group": "P6_3/mcm", "share_of_atoms": 0.25, "formation_energy_eV_per_atom": -0.515, "structure_is_from": "the Materials Project"}, {"formula": "BaGa2", "space_group": "P6/mmm", "share_of_atoms": 0.204, "formation_energy_eV_per_atom": -0.577, "structure_is_from": "the Materials Project"}], "energy_above_that_mixture_meV_per_atom": 12}, "notes_on_the_results": {"notes": ["The formation energy is relative to bcc Ba, fcc Sr (ferromagnetic in r²SCAN, unlike the real metal; the moments lower that metal by about 8 meV per Sr atom), α-Ga and grey Sn.", "No moments survive from a start with parallel spins."]}, "run_times": {"relaxation_and_ground_state": ["The learned potential PET-MAD, first guess at the structure, which DFT may not use (11 atoms): 12 s on 4 vCPUs (AMD EPYC).", "r²SCAN single point, 4 runs (11 atoms): from 14 s (144 k-points, light settings) to 36 s (405 k-points) on 4 vCPUs (AMD EPYC), summing to 94 s.", "r²SCAN relaxation (11 atoms, 196 k-points, 5 steps): 16 s on 16 vCPUs (AMD EPYC).", "r²SCAN single point with band energies (11 atoms, 196 k-points, bands at 84 k-points): 23 s on 16 vCPUs (AMD EPYC).", "r²SCAN single point with density of states (11 atoms, 75 k-points, 600-point k-mesh for the density of states): 29 s on 4 vCPUs (AMD EPYC).", "r²SCAN+SOC single point with density of states (11 atoms, 75 k-points, 600-point k-mesh for the density of states): 38 s on 16 vCPUs (AMD EPYC).", "Together these used 30 vCPU-minutes."]}}